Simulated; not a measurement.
{"formula": "Tl2BiP2S7", "space_group": "C2/c", "property": "relaxed structure and ground state", "method": {"name": "B3LYP", "program": "dft", "in_general": "The crystal is relaxed with density functional theory in a plane-wave PAW code, using B3LYP, a hybrid functional that was fitted to molecules, with a fifth of exact exchange, with spin. DFT starts from a learned potential's guess (PET-MAD or PET-OMat) where that lies near the starting structure, and from the starting structure too where the guess goes far. A few collinear magnetic orders are tried wherever a moment survives, and the relaxation keeps the starting symmetry unless such an order lowers it. All this is at 0 K, for perfectly ordered crystals, without zero-point energy, spin–orbit coupling, a Hubbard U or long-range dispersion forces. Here r²SCAN relaxes each crystal first and searches its magnetic orders. B3LYP then relaxes it again on a coarser k-mesh, and its energy is corrected to the usual mesh by the change that r²SCAN shows between the two. In HSE06, where we tested it, that leaves an error of about 2 meV per atom in an insulator, and up to 20 in a metal. Where both functionals give a crystal no moments and a gap of over 0.15 eV, and r²SCAN shows that the coarser mesh displaces its structure, that is corrected in the same way.", "caveats": ["Spin–orbit coupling, which is left out, may narrow this gap. In our tests on 266 insulators with bismuth, pooled over methods from PBE and r²SCAN to hybrids and G₀W₀, it took 0.45 eV off the gap in the median, and up to 1.7."]}, "values": {"volume_Å3_per_atom": 30.8, "density_g_per_cm3": 4.06, "formation_energy_eV_per_atom": -0.441, "band_gap_eV": 3.42, "least_direct_gap_eV": 3.45, "magnetic_order": "none"}, "structure": {"cell": {"a": 24.211, "b": 7.007, "c": 20.071, "beta": 119.72}, "sites": [["Tl", "8f", 0.0024, 0.087, 0.3807], ["Tl", "8f", 0.1769, 0.5065, 0.5314], ["Bi", "8f", 0.1646, 0.4142, 0.7484], ["P", "8f", 0.0496, 0.4534, 0.8028], ["P", "8f", 0.1658, 0.0143, 0.1382], ["S", "8f", 0.0374, 0.4543, 0.8946], ["S", "8f", 0.0948, 0.2103, 0.7956], ["S", "8f", 0.1069, 0.2129, 0.5873], ["S", "8f", 0.0965, 0.3175, 0.2917], ["S", "8f", 0.1138, 0.26, 0.1086], ["S", "8f", 0.2132, 0.0308, 0.7562], ["S", "8f", 0.2359, 0.0323, 0.1065]], "relaxed_in": "B3LYP", "starting_structure": "a measured one from the Crystallography Open Database", "before_relaxation": {"space_group": "C2/c", "cell": {"a": 22.964, "b": 6.694, "c": 18.472, "beta": 121.2}, "sites": [["Tl", "8f", 0.011, 0.0234, 0.3864], ["Tl", "8f", 0.1819, 0.4988, 0.5269], ["Bi", "8f", 0.1605, 0.4558, 0.7454], ["P", "8f", 0.0488, 0.4824, 0.8112], ["P", "8f", 0.1624, 0.0021, 0.1348], ["S", "8f", 0.0242, 0.4837, 0.8996], ["S", "8f", 0.0985, 0.2295, 0.8104], ["S", "8f", 0.0986, 0.2356, 0.5827], ["S", "8f", 0.1015, 0.2754, 0.3088], ["S", "8f", 0.1048, 0.252, 0.0982], ["S", "8f", 0.2168, 0.0349, 0.7642], ["S", "8f", 0.2305, 0.0085, 0.0931]]}}, "measured": ["Measured at 175 K: a = 22.964 Å, b = 6.694 Å, c = 18.472 Å and β = 121.20° (McGuire et al., Chemistry of Materials, 2005; COD 4000519). The relaxed volume is 21.8% larger. In the measured cell, the relaxed fractional coordinates put the farthest atom 0.46 Å from its measured place. One P atom's nearest P in the measured crystal lies at 2.21 Å, and in the relaxed one those two lie 2.28 Å apart. One Bi atom's 7 nearest S in the measured crystal lie at a mean of 2.91 Å, and in the relaxed one the same atoms lie at a mean of 2.98 Å. Either the calculation or the measurement may be at fault, since published coordinates are often much less sure than the cell."], "notes_on_the_results": {"notes": ["Relaxed Tl₂BiP₂S₇: space group C2/c, 48 atoms in the primitive cell, 30.80 Å³ per atom, 4.06 g/cm³", "Neighbours: Tl1 has 8 S at 3.17 to 3.88 Å [1 more S at 4.01 Å]. Tl2 has 5 S at 3.13 to 3.75 Å [1 more S at 4.05 Å]. Bi has 7 S at 2.71 to 3.34 Å. P1 has 3 S (1 at 2.00, 1 at 2.04 and 1 at 2.07 Å) and 1 P at 2.28 Å. P2 has 4 S (2 at 2.04, 1 at 2.08 and 1 at 2.09 Å). S1 has 1 P at 2.00 Å and 2 Tl at 3.14 and 3.30 Å. S2, S4 and S7 have 1 P at 2.04 to 2.09 Å, 1 Bi at 2.71 to 2.90 Å (P–S–Bi 87 to 96°) and 1 Tl at 3.48 to 3.76 Å. S3 has 1 P at 2.04 Å, 1 Bi at 3.15 Å and 3 Tl (1 at 3.20, 1 at 3.68 and 1 at 3.74 Å). S5 has 1 P at 2.04 Å, 2 Tl at 3.13 and 3.17 Å and 1 Bi at 3.34 Å. S6 has 1 P at 2.08 Å, 2 Bi at 2.91 and 3.12 Å and 1 Tl at 3.75 Å. The shortest Bi–P distance is 3.47 Å and Tl–P 3.93 Å.", "DFT ends in this structure both from the starting structure and from a learned potential's guess. Those two relaxations were in r²SCAN, from whose result B3LYP went on.", "Formation energy: −0.441 eV per atom, from hcp Tl (space group P6_3/mmc), rhombohedral Bi (space group R-3m), black P (space group Cmce; measured enthalpies usually start from red P or else from white P, which lies higher) and orthorhombic S₈ (space group Fddd).", "Magnetism: no moments.", "r²SCAN had relaxed the crystal to 26.66 Å³ per atom.", "Band gap (B3LYP): 3.42 eV, indirect, from a point near k = (0.06, 0.17, 0.22) to a point near k = (0.33, 0, 0.14). At their nearest, the two edges' k-points lie 0.17 Å⁻¹ apart. The least direct gap is 3.45 eV, at a point near k = (0.33, 0, 0.14). Spin–orbit coupling, which is left out, may narrow this gap. In our tests on 266 insulators with bismuth, pooled over methods from PBE and r²SCAN to hybrids and G₀W₀, it took 0.45 eV off the gap in the median, and up to 1.7. On this structure r²SCAN's gap is 2.51 eV, and direct. Here k is in the reciprocal axes of the conventional cell."]}, "run_times": {"this_calculation": ["The learned potential PET-MAD, first guess at the structure, which DFT may not use (48 atoms): 35 s on 4 vCPUs (AMD EPYC).", "r²SCAN single point, 3 runs (48 atoms): from 21 s to 37 s (both of those: 10 k-points, spin-polarised) on 16 vCPUs, summing to 89 s.", "r²SCAN single point (48 atoms, 5 k-points): 31 s on 4 vCPUs (Intel Xeon).", "r²SCAN relaxation, 4 runs (48 atoms): from 16 s (9 k-points, 6 steps) to 39 s (10 k-points, 9 steps) on 16 vCPUs (AMD EPYC), summing to 98 s.", "B3LYP relaxation, 2 runs (48 atoms, 5 k-points): 65 s (2 steps) and 2.4 min (11 steps) on 32 vCPUs (AMD EPYC).", "r²SCAN single point with band energies, 3 runs (48 atoms, 12 k-points): from 18 s (bands at 11 k-points) to 50 s (bands at 27 k-points) on 16 vCPUs (AMD EPYC), summing to 1.7 min.", "B3LYP single point with band energies (48 atoms, 3 k-points, bands at 2 k-points): 69 s on 32 vCPUs (Intel Xeon).", "Together these used 3.8 vCPU-hours."]}}